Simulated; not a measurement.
{"formula": "CuAl", "space_group": "Pmma", "property": "electric field gradients and quadrupole couplings", "method": {"name": "r²SCAN", "program": "dft", "known_error": "In our tests on 74 crystals, 83 quadrupole couplings of various elements lay typically 10% from the measured ones, and within 25% four times in five, though small ones can be far off."}, "notes": ["The gradients are for atoms at rest. Vzz is the tensor's principal value of largest size. A coupling is the size of eQVzz/h, for the isotope's tabulated quadrupole moment Q (Stone, IAEA, INDC(NDS)-0833, 2021)."], "caution": "Some of these results are doubtful; see the notes after them.", "values": {"sites": {"Cu": {"Vzz_1e21_V_per_m2": -0.53, "asymmetry": 0.57, "Vzz_axis": "along b (towards a neighbouring Cu)", "isotope": "63Cu", "quadrupole_coupling_size_MHz": 2.83, "highest_NQR_line_MHz": 1.49}, "Al": {"Vzz_1e21_V_per_m2": -0.42, "asymmetry": 0.71, "isotope": "27Al", "quadrupole_coupling_size_MHz": 1.47, "highest_NQR_line_MHz": 0.409}}}, "structure": {"cell": {"a": 4.291, "b": 2.718, "c": 4.456}, "sites": [["Cu", "2e", 0.25, 0, 0.1839], ["Al", "2f", 0.25, 0.5, 0.6958]], "relaxed_in": "r²SCAN", "starting_structure": "a calculated one from the Alexandria database"}, "ground_state": {"method": "r²SCAN", "program": "dft", "energy_above_hull_meV_per_atom": 36, "magnetic_order": "none"}, "notes_on_the_results": {"notes": ["By Löwdin's projections, Cu's d orbitals hold 9.71 electrons, and dxy + dx²−y² − (dxz + dyz)/2 − dz² is −0.01, with z along the axis of Vzz. These counts move charge from anions to cations, so they compare only between sites with like neighbours, and to about 0.03 electron. A positive imbalance makes Vzz more positive, but uneven p orbitals, which aren't counted, often outweigh it.", "At Al, a coarser mesh of k-points may change the gradient by up to a quarter, or by 0.04 × 10²¹ V/m² where it is small.", "The remaining notes are on the crystal's structure and ground state.", "The crystal lies 36 meV per atom above another structure of this formula, a measured one (COD 9017528) in space group C2/m."]}, "run_times": {"this_property": ["r²SCAN single point with electric field gradients, 2 runs (4 atoms): 7 s (7,436 k-points) and 13 s (18,792 k-points) on 16 vCPUs (AMD EPYC).", "r²SCAN single point (4 atoms, 3,960 k-points): 11 s on 4 vCPUs (AMD EPYC).", "Together these used 6.1 vCPU-minutes."]}}